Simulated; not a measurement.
{"formula": "C30H22Co2N4O10", "space_group": "P-1", "property": "refractive index and optical absorption", "method": {"name": "r²SCAN+rVV10 by independent particles, moved to HSE06's gap, without excitons, local fields, phonons or spin–orbit coupling", "program": "dft", "known_error": "We have no test on magnets, and in our tests on 54 other crystals with direct gaps over 1.2 eV, it missed the refractive index measured below the gap by 3% on average."}, "notes": ["The onsets share the error of HSE06's gap. In our tests on 44 magnetic insulators of 3d metals, HSE06 missed the measured gap, mostly an edge of absorption, by 0.7 eV on average, and was usually too wide.", "The remaining notes are on the crystal's structure and ground state.", "Without a U, the gap in r²SCAN+rVV10 of a compound with moments on an open d shell can be several times too narrow.", "r²SCAN+rVV10 can choose the wrong magnetic order, or give one to a crystal that really has none."], "caution": "Some of these results are doubtful; see the notes after them.", "values": {"refractive_index_at_long_wavelengths": 1.84, "electronic_permittivity": 3.37, "refractive_index_at_589_nm": 1.89, "refractive_index_at_589_nm_by_polarisation": {"at 43° from a": 1.59, "at 43° from b": 1.94, "at 40° from c": 2.1}, "birefringence_at_long_wavelengths": 0.446, "birefringence_at_589_nm": 0.513, "abbe_number": 20, "onset_of_direct_absorption_at_1_per_μm_eV": 3.35, "onset_above_band_gap_eV": 0.12, "onset_of_direct_absorption_at_10_per_μm_eV": 3.42, "direct_absorption_at_589_nm_per_μm": 0, "efficiency_of_an_ideal_solar_cell_0.5_μm_thick_by_direct_absorption_percent": 1.9}, "structure": {"cell": {"a": 7.986, "b": 9.101, "c": 9.888, "alpha": 112.6, "beta": 101.67, "gamma": 104.07}, "sites": [["N", "2i", 0.0655, 0.3327, 0.2206], ["N", "2i", 0.3078, 0.6489, 0.1438], ["H", "2i", 0.0346, 0.5369, 0.3847], ["H", "2i", 0.1264, 0.1342, 0.0757], ["H", "2i", 0.1538, 0.7939, 0.4752], ["H", "2i", 0.2522, 0.5539, 0.6071], ["H", "2i", 0.3429, 0.1255, 0.2839], ["H", "2i", 0.3436, 0.8487, 0.8735], ["H", "2i", 0.2994, 0.8726, 0.2996], ["H", "2i", 0.3444, 0.4275, 0.0098], ["H", "2i", 0.4355, 0.5686, 0.7811], ["H", "2i", 0.4718, 0.8264, 0.0128], ["H", "2i", 0.4962, 0.1136, 0.4711], ["Co", "2i", 0.121, 0.6543, 0.9541], ["C", "2i", 0.0351, 0.1311, 0.6484], ["C", "2i", 0.0471, 0.2694, 0.7987], ["C", "2i", 0.0833, 0.8829, 0.4841], ["C", "2i", 0.1047, 0.447, 0.368], ["C", "2i", 0.1216, 0.0119, 0.632], ["C", "2i", 0.1529, 0.2207, 0.1959], ["C", "2i", 0.2269, 0.4542, 0.4929], ["C", "2i", 0.2641, 0.0208, 0.7635], ["C", "2i", 0.2758, 0.2178, 0.3151], ["C", "2i", 0.315, 0.3358, 0.4693], ["C", "2i", 0.3595, 0.7758, 0.2877], ["C", "2i", 0.3848, 0.5304, 0.1254], ["C", "2i", 0.4426, 0.3395, 0.6023], ["C", "2i", 0.4905, 0.4673, 0.7535], ["C", "2i", 0.4781, 0.7848, 0.4158], ["O", "2i", 0.0137, 0.773, 0.1084], ["O", "2i", 0.1001, 0.4193, 0.8145], ["O", "2i", 0.3127, 0.8929, 0.7351], ["O", "2i", 0.3282, 0.1552, 0.8897], ["O", "2i", 0.3435, 0.8042, 0.9524]], "relaxed_in": "r²SCAN+rVV10", "starting_structure": "a measured one from the Crystallography Open Database"}, "ground_state": {"method": "r²SCAN+rVV10", "program": "dft", "energy_above_hull_meV_per_atom": 193, "magnetic_order": "ferromagnetic", "kind_of_order_is_decided_in_this_method": false}, "notes_on_the_results": {"notes": ["Every transition is moved up by 1.84 eV, which makes the least direct gap 3.25 eV, as in HSE06. That is also its band gap, to within 0.02 eV.", "The transition across r²SCAN+rVV10's least direct gap, at Γ, is forbidden or nearly so: its Kane energy 2|p|²/m is under 0.01 eV. The first transition at that point whose mean Kane energy is 1 eV or more lies 2.11 eV higher.", "Some polarisation reaches 1 per μm at 3.32 eV, and at 3.94 eV all of them do, a spread of 0.62 eV. The first polarisation lies at 49° from c and the last at 49° from a, 82° apart. In between, the strongest absorption falls back to 1.3 per μm, at 3.79 eV.", "Up to 10 eV, the mean ε₂, smoothed by 0.1 eV, has 5 peaks, of which the lowest in energy and the most prominent are 0.93 at 3.5 eV, 4.7 at 5.9 eV, 3.3 at 7.0 eV and 2.1 at 8.8 eV.", "The shift exceeds the gap that it corrects, so the strength of the absorption near the edge is uncertain. Where that absorption is strong, the index is uncertain too, even at long wavelengths. In a magnet one shift for all transitions is crude, and those within an ion's own shell, which colour many such crystals, are missing. Local fields would lower the index and the absorption most for light polarised perpendicular to its layers. In our tests on four layered semiconductors, that index less the one within the layers was 0.2 to 0.6 too high, so a large birefringence may be half the real one, and a small one many times too small or of the wrong sign.", "The remaining notes are on the crystal's structure and ground state.", "Its volume ends 5% smaller than in the measured structure from which it began. The calculation leaves out thermal and zero-point expansion.", "The magnetic order is undecided, since the lowest states are too close to rank with confidence.", "The gap depends on the order: in r²SCAN+rVV10 and on the same k-points, another state, with opposed spins and no net moment, has a gap that is 0.06 eV wider."]}, "run_times": {"this_property": ["HSE06 single point with band energies (68 atoms, 18 k-points, bands at 6 k-points, spin-polarised): 2.1 min on 32 vCPUs (AMD EPYC).", "r²SCAN+rVV10 single point with independent-particle optics (68 atoms, 96 k-points, 48-point k-mesh for the optics, 295 bands, k·p interpolation between the k-points, spin-polarised): 3.3 min on 16 vCPUs (AMD EPYC).", "r²SCAN+rVV10 single point with independent-particle optics (68 atoms, 96 k-points, 1 k-point for the optics, 90 empty bands, spin-polarised): 4.7 min on 16 vCPUs (AMD EPYC).", "Together these used 3.2 vCPU-hours."]}}